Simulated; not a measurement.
{"series": "Capture at the levels of Hf_In–O_i in bixbyite In₂O₃", "what_changes": "the charge", "about": "These values are gathered from the members' own records, and the series may have further members that aren't given here. A pair of members is compared in the methods that have both. The methods disagree on it if two put it in opposite orders, each by more than any stated margin, and it's otherwise too close to tell if one is within that margin. Signs are counted likewise. A percentage is null where the mean size is within the margin. Agreement between methods doesn't show that they're right.", "quantities": [{"quantity": "the level above the valence band, in eV", "methods_and_checks": ["DFT, in supercells of 120 to 224 sites, with the screened hybrid HSE06, r²SCAN with 1/ε∞ of exact exchange (DD-r²SCAN), the middle-range hybrid HISS and plain r²SCAN. Each has its own band edges and its own curves, along the line between the two charges' minima. A small v is a vacancy. HSE06's levels passed their lab check, missing 55 measured ones, mostly in Si, Ge and GaN, by 0.13 eV on average (10% of the gap), while HISS's and r²SCAN's failed it. HSE06's differences within a host missed by 0.14 eV, nearly their own mean size, its only three in oxides were about 0.4 eV too shallow, and no gate oxide or silicon nitride was checked."], "members": [{"member": "(+2/+1)", "note": "It lies on site 2 of In's 2 kinds (6 O at a mean 2.19 Å in the crystal). Its own record has further notes. It's outside the gap in r²SCAN.", "HSE06": 0.3, "DD-r²SCAN": 0.72, "r²SCAN": -0.32}, {"member": "(+1/0)", "note": "It lies on site 2 of In's 2 kinds (6 O at a mean 2.19 Å in the crystal). 0 is never the stable charge. Its own record has further notes.", "HSE06": 2.39, "DD-r²SCAN": 2.71, "HISS": 2.96, "r²SCAN": 1.38}, {"member": "(0/-1)", "note": "It lies on site 2 of In's 2 kinds (6 O at a mean 2.19 Å in the crystal). 0 is never the stable charge. Its own record has further notes.", "HSE06": 1.75, "DD-r²SCAN": 2.23, "HISS": 2.14, "r²SCAN": 1.12}]}, {"quantity": "the mean of the two charges' relaxation energies, in eV", "methods_and_checks": ["DFT, in supercells of 120 to 224 sites, with the screened hybrid HSE06, r²SCAN with 1/ε∞ of exact exchange (DD-r²SCAN), the middle-range hybrid HISS and plain r²SCAN. Each has its own band edges and its own curves, along the line between the two charges' minima. A small v is a vacancy. These missed their lab check: 20 in HSE06, mostly in GaN, were too large by 0.17 eV on average (53% of their mean), as an offset and not a factor, though changes within a host were good to 28%."], "members": [{"member": "(+2/+1)", "note": "It lies on site 2 of In's 2 kinds (6 O at a mean 2.19 Å in the crystal). Its own record has further notes. HSE06's, DD-r²SCAN's, HISS's and r²SCAN's rest on an extended curve.", "HSE06": 1.26, "DD-r²SCAN": 1.38, "HISS": 1.53}, {"member": "(+1/0)", "note": "It lies on site 2 of In's 2 kinds (6 O at a mean 2.19 Å in the crystal). 0 is never the stable charge. Its own record has further notes. HSE06's, DD-r²SCAN's, HISS's and r²SCAN's rest on an extended curve."}, {"member": "(0/-1)", "note": "It lies on site 2 of In's 2 kinds (6 O at a mean 2.19 Å in the crystal). 0 is never the stable charge. Its own record has further notes.", "HSE06": 1.54, "DD-r²SCAN": 1.64, "HISS": 1.78, "r²SCAN": 1.18}]}, {"quantity": "the classical barrier to capturing an electron, in eV, where the level is in the gap and the curves give one under 2.5", "methods_and_checks": ["DFT, in supercells of 120 to 224 sites, with the screened hybrid HSE06, r²SCAN with 1/ε∞ of exact exchange (DD-r²SCAN), the middle-range hybrid HISS and plain r²SCAN. Each has its own band edges and its own curves, along the line between the two charges' minima. A small v is a vacancy. These missed their lab check: half of 16 in HSE06 were 0.12 to 2.3 eV where the measured activation energy is under 0.09, so a high one doesn't show that the real capture is slow."], "members": [{"member": "(+2/+1)", "note": "It lies on site 2 of In's 2 kinds (6 O at a mean 2.19 Å in the crystal). Its own record has further notes."}, {"member": "(+1/0)", "note": "It lies on site 2 of In's 2 kinds (6 O at a mean 2.19 Å in the crystal). 0 is never the stable charge. Its own record has further notes. HSE06's and r²SCAN's rest on an extended curve."}, {"member": "(0/-1)", "note": "It lies on site 2 of In's 2 kinds (6 O at a mean 2.19 Å in the crystal). 0 is never the stable charge. Its own record has further notes.", "DD-r²SCAN": 0.05, "HISS": 0.05}]}, {"quantity": "the classical barrier to capturing a hole, in eV, where the level is in the gap and the curves give one under 2.5", "methods_and_checks": ["DFT, in supercells of 120 to 224 sites, with the screened hybrid HSE06, r²SCAN with 1/ε∞ of exact exchange (DD-r²SCAN), the middle-range hybrid HISS and plain r²SCAN. Each has its own band edges and its own curves, along the line between the two charges' minima. A small v is a vacancy. These missed their lab check: half of 16 in HSE06 were 0.12 to 2.3 eV where the measured activation energy is under 0.09, so a high one doesn't show that the real capture is slow."], "members": [{"member": "(+2/+1)", "note": "It lies on site 2 of In's 2 kinds (6 O at a mean 2.19 Å in the crystal). Its own record has further notes. DD-r²SCAN's rests on an extended curve.", "DD-r²SCAN": 0.07}, {"member": "(+1/0)", "note": "It lies on site 2 of In's 2 kinds (6 O at a mean 2.19 Å in the crystal). 0 is never the stable charge. Its own record has further notes.", "HSE06": 0.02, "DD-r²SCAN": 0.0, "HISS": 0.01}, {"member": "(0/-1)", "note": "It lies on site 2 of In's 2 kinds (6 O at a mean 2.19 Å in the crystal). 0 is never the stable charge. Its own record has further notes. r²SCAN's rests on an extended curve.", "r²SCAN": 0.04}]}]}